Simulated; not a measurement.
{"formula": "ScAu", "space_group": "Cmcm", "property": "orbital make-up of the electronic states", "method": {"name": "r²SCAN, with Löwdin's projections of the states", "program": "our DFT code", "known_error": "In our tests on 61 crystals, our DFT code and VASP agreed within 0.05 eV on a centre and 1 point on a share nine times in ten, but another choice of orbitals often changes a share by 10 to 60% of itself, and typically moves a centre by 0.1 eV, or by 0.3 for an early metal's d and 0.7 for a metal's p."}, "notes": ["Our DFT code projects the states on free atoms' orbitals, made orthogonal by Löwdin's method, and our own script averages over energy, so counts and shares are approximate.", "A shell's centre is the mean energy of the middle 80% of its filled states, over all its element's atoms, and its marks are the means around their 10% and 90% points. Its count includes its share of the bonds, so a formally empty shell has one too.", "Energies are from the Fermi level, and states are counted down to −12 eV, or −17 for Sc 3d. A shell may have gaps between its marks, so its centre is a mean and needn't be a level. Weight in a distant band can pull a mark far out, and the centre too.", "Densities of states are of both spins, and are converged to about 5%, except beside narrow peaks and in dips. Those at the Fermi level are averaged over about 0.1 eV, so beside a steep edge they take in its tail.", "The rest of the states lies in shells that aren't named, such as most elements' outer s, or in no orbital, as between the atoms. Most metals' empty p shells aren't projected on, so their neighbours' counts and shares take in part of that weight.", "The d shell of Sc is wide enough to take in part of the neighbours' states, so its weight in the filled states and at the Fermi level can be too high.", "These states are calculated without spin–orbit coupling, which would split Au 5d."], "values": {"filled_shells": {"Sc 3d": {"electrons_per_atom": 1.9, "centre_eV": -2.14, "lower_mark_eV": -5.9, "upper_mark_eV": -0.2}, "Au 5d": {"electrons_per_atom": 9.6, "centre_eV": -5.26, "lower_mark_eV": -6.2, "upper_mark_eV": -4.2}}, "states_at_the_fermi_level_per_eV_per_atom": 0.82, "mean_states_per_eV_per_atom_in_ranges_from_the_fermi_level": {"−1.5 to 0 eV": 0.58, "−0.3 to 0 eV": 0.75, "0 to 0.3 eV": 0.64, "0 to 1.5 eV": 0.97}, "shares_at_the_fermi_level_percent": {"Sc 3d": 67, "Au 5d": 3, "the rest": 31}, "states_at_the_fermi_level_per_eV_per_atom_of_its_element": {"Sc 3d": 1.09, "Au 5d": 0.046}}, "structure": {"cell": {"a": 3.39, "b": 10.491, "c": 4.489}, "sites": [["Sc", "4c", 0, 0.1422, 0.25], ["Au", "4c", 0, 0.4114, 0.25]], "relaxed_in": "r²SCAN", "starting_structure": "a calculated one from the Alexandria database"}, "ground_state": {"method": "r²SCAN", "program": "our DFT code", "energy_above_hull_meV_per_atom": 0, "magnetic_order": "none"}, "notes_on_the_results": {"notes": ["Within 1.5 eV of the Fermi level the density of states, per eV and atom and averaged over about 0.1 eV, is highest (1.59) at +1.35 eV. Within 1.5 eV of the Fermi level it is lowest (0.26) at the lower end of that range."]}, "run_times": {"this_property": ["Our DFT code, r²SCAN single point with density of states (4 atoms, 968 k-points, 6,000-point k-mesh for the density of states): 12 s on 16 vCPUs (AMD EPYC)."]}}